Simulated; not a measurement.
{"formula": "SrNiCuIn", "space_group": "R3m", "property": "electric field gradients and quadrupole couplings", "method": {"name": "r²SCAN", "program": "our DFT code", "known_error": "In our tests on 74 crystals, 83 quadrupole couplings of various elements lay typically 10% from the measured ones, and within 25% four times in five, though small ones can be far off."}, "notes": ["The gradients are for atoms at rest. Vzz is the tensor's principal value of largest size. A coupling is the size of eQVzz/h, for the isotope's tabulated quadrupole moment Q (Stone, IAEA, INDC(NDS)-0833, 2021).", "Spin–orbit coupling is left out, which can move the gradients at and beside In. In our tests it moved some heavy elements' by next to nothing, and Bi's in Bi₂Se₃ by over half.", "The gradient at Ni is less sure than the known error says. In our repeats of gradients over 0.3 × 10²¹ V/m² that passed our other checks, our DFT code's and VASP's sizes differed by over a quarter at 17 of 48 sites of Ni and 12 of 44 of Ir, against 4% of all others."], "caution": "Some of these results are doubtful; see the notes after them.", "values": {"sites": {"Sr": {"Vzz_1e21_V_per_m2": -7.02, "asymmetry": 0.0, "isotope": "87Sr", "quadrupole_coupling_size_MHz": 51.8, "highest_NQR_line_MHz": 8.63}, "Ni": {"Vzz_1e21_V_per_m2": 4.01, "asymmetry": 0.0, "isotope": "61Ni", "quadrupole_coupling_size_MHz": 15.7, "highest_NQR_line_MHz": 7.85}, "Cu": {"Vzz_1e21_V_per_m2": 6.56, "asymmetry": 0.0, "Vzz_axis": "along c", "isotope": "63Cu", "quadrupole_coupling_size_MHz": 34.9, "highest_NQR_line_MHz": 17.5}, "In": {"Vzz_1e21_V_per_m2": 21.7, "asymmetry": 0.0, "isotope": "115In", "quadrupole_coupling_size_MHz": 404, "highest_NQR_line_MHz": 67.4}}}, "structure": {"cell": {"a": 4.432, "c": 15.805}, "sites": [["Sr", "3a", 0, 0, 0], ["Ni", "3a", 0, 0, 0.1847], ["Cu", "3a", 0, 0, 0.8114], ["In", "3a", 0, 0, 0.5065]], "relaxed_in": "r²SCAN", "starting_structure": "a calculated one from the Alexandria database"}, "ground_state": {"method": "r²SCAN", "program": "our DFT code", "energy_above_hull_meV_per_atom": 81, "magnetic_order": "none"}, "notes_on_the_results": {"notes": ["By Löwdin's projections, Cu's d orbitals hold 9.75 electrons, and dxy + dx²−y² − (dxz + dyz)/2 − dz² is −0.05, with z along the axis of Vzz. These counts move charge from anions to cations, so they compare only between sites with like neighbours, and to about 0.03 electron. A positive imbalance makes Vzz more positive, but uneven p orbitals, which aren't counted, often outweigh it.", "At Sr, Ni and In, a coarser mesh of k-points may change the gradient by up to a quarter, or by 0.04 × 10²¹ V/m² where it is small."]}, "run_times": {"this_property": ["Our DFT code, r²SCAN single point with electric field gradients, 2 runs (4 atoms): 18 s (5,324 k-points) and 33 s (12,800 k-points) on 16 vCPUs (AMD EPYC).", "Our DFT code, r²SCAN single point (4 atoms, 2,560 k-points): 41 s on 4 vCPUs (AMD EPYC).", "Together these used 16 vCPU-minutes."]}}